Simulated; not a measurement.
{"step": "cyclo[CCHCHCHCH]* → CHCHCHCHC*", "face": "η₂-CuAl(001)", "about": "Part of a network of reactions for the thermal atomic layer deposition of CuAl on itself. The slab was cut from the crystal at rev-vdW-DF2's lattice (a = 12.064, b = 4.085, c = 6.914 Å), and is 11.3 Å thick, with its lowest 70% of atoms held and Al and Cu outermost. That cell is monoclinic, with β = 124.9°. In rev-vdW-DF2 it had the lowest surface energy of 43 endings of 6 low-index faces that aren't polar, each in its smallest cell, at chemical potentials midway between those of the film's equilibria with its two neighbouring solids. In rev-vdW-DF2's tests of this slab with Cl, CO and an adatom, a finer k-mesh than the energies' moved an energy of adsorption by up to 0.02 eV (1.6%), a wider cell (where the site was the same) by 0.01 eV (1.1%), and more held layers by 0.05 eV (3.6%), where the percentages are of those energies' mean size. The film is taken to be this form of the crystal, though it may grow in another, or be amorphous.", "method": "Plane-wave PAW DFT in our DFT code. rev-vdW-DF2 made the structures and vibrations, from starts that learned potentials proposed, and r²SCAN+rVV10, optB88-vdW and RPBE are single points on those structures. optB88-vdW is close kin to rev-vdW-DF2, so their agreement shows little, and RPBE has no dispersion, so it binds large fragments too weakly. A star marks what is adsorbed. Each fragment is alone in its cell on a clean face, where a film that grows is crowded and rough. Energies are electronic, with no zero-point energy unless they say so. The slab is Al60Cu55, with its lowest 80 atoms held, in a cell of 1.23 nm² by 30 Å, with a dipole correction. Its k-mesh is 2×2 shifted for structures and 3×3 shifted for energies, which are extrapolated from a Gaussian smearing of 0.2 eV. Each energy had a search for lower electronic states. rev-vdW-DF2's also tested for a magnet, and the other methods have spin only where it found one. Wavenumbers are with the slab held still, so by the reduced mass the stretch of a bond to one of its atoms is too low, by up to about half where that atom is much the lighter. Reactants and products are each at their lowest found, and apart, from runs that aren't among those timed here. Atoms count as bonded within 1.22 times the sum of their covalent radii plus 0.1 Å, and hollows of different stacking aren't told apart.", "search": "The learned potential PET-MAD began 18 scans and 40 guesses with the bonds half made, and refined the lowest, which it also tried at 24 other places. Another learned potential climbed from 32 copies of the lowest tops. DFT tried 3 of the lowest paths, and a lower one may exist. Moves between sites and conformers are taken to be faster than the step. One calculator jumped between all these structures, which is the likely cause of any warning on its trajectory's energy.", "known_errors": ["Against 15 barriers of small molecules on Ru, Rh, Ir and NiAl, derived from measurements (three are those of functionals that match molecular beams, one of them RPBE), the mean absolute error was 0.41 eV (46% of the mean size) in rev-vdW-DF2, 0.50 (55%) in r²SCAN+rVV10, 0.35 (39%) in optB88-vdW and 0.16 (18%) in RPBE. On average rev-vdW-DF2 put the 7 from the gas 0.56 eV (77%) too low, the 5 splittings on the surface 0.29 eV (31%) too low and the 3 recombinations 0.28 eV (22%) too high. In rev-vdW-DF2, 29 differences between them of over 0.2 eV (0.87 on average) were 58% off, and 86% had the right sign. So rev-vdW-DF2 missed our pass mark (0.2 eV and 25%, with differences under 50% off and 85% right in sign). RPBE met it. Trends between faces are barely tested. No measured case had a halogen, a precursor or a large ligand, or was on Mo or a silicide.", "A random 162 steps were searched again on PET-MAD alone, about three times as hard and from another seed. In rev-vdW-DF2 its top was over 0.1 eV lower (about 14% of a typical barrier) in 24, and that much higher in 11. Only 10 of the lower ones were converged saddles that lead to the products, and those were at most 0.5 eV lower.", "As a test of the program alone, VASP made r²SCAN+rVV10 single points on the same structures for 1099 steps of smaller fragments without spin. Its barriers differed from our DFT code's by a mean 0.004 eV (0.6% of their mean size), and by at most 0.03."], "outcome": "The top is a saddle that was converged on DFT's forces, with a negative curvature along its mode. DFT relaxations from its two sides gave the structures before and after it. Those could stop at 0.05 eV/Å, so either may be a shelf and no true minimum.", "top_above_the_reactants_eV": {"rev-vdW-DF2": 2.42, "r²SCAN+rVV10": 2.5, "optB88-vdW": 2.46, "RPBE": 2.61, "range": "0.19 eV, 8% of their mean size (0.08 eV without RPBE)"}, "reaction_energy_eV": {"rev-vdW-DF2": 1.08, "r²SCAN+rVV10": 1.04, "optB88-vdW": 0.99, "RPBE": 0.93, "range": "0.15 eV, 15% of their mean size (0.09 eV without RPBE)", "signs": "agree"}, "rates": {"about": "By transition-state theory, at kT/h over the highest in free energy of the top and the two sides, with no tunnelling, diffusion or count of equivalent paths. Where two fragments meet, a constant is per site, and is to be multiplied by both coverages. The adsorbate's atoms vibrate harmonically on a rigid slab, with imaginary modes and those under 50 cm⁻¹ raised to that, which understates the entropy of what is loosely bound.", "°C": [200, 300, 400], "forward": {"rev-vdW-DF2_zero_point_change_to_the_top_eV": -0.09, "rev-vdW-DF2_prefactor_over_the_top_at_300_°C_per_s": "2.4e+12", "log10_rate_constant_per_s": {"rev-vdW-DF2": [-12.4, -8.0, -5.0], "r²SCAN+rVV10": [-13.3, -8.8, -5.6], "optB88-vdW": [-12.8, -8.4, -5.3], "RPBE": [-14.5, -9.7, -6.4], "range": [2.1, 1.7, 1.4], "range_without_RPBE": [0.9, 0.8, 0.6]}}, "backward": {"rev-vdW-DF2_zero_point_change_to_the_top_eV": -0.07, "rev-vdW-DF2_prefactor_over_the_top_at_300_°C_per_s": "8.1e+11", "log10_rate_constant_per_s": {"rev-vdW-DF2": [-1.7, 0.7, 2.4], "r²SCAN+rVV10": [-3.0, -0.3, 1.5], "optB88-vdW": [-3.0, -0.4, 1.4], "RPBE": [-5.3, -2.3, -0.2], "range": [3.6, 3.0, 2.6], "range_without_RPBE": [1.3, 1.1, 1.0]}}}, "in_rev-vdW-DF2": {"apart": {"cyclo[CCHCHCHCH]*": "C to 1 Al (×3)", "CHCHCHCHC*": "C to 2 Al and 2 Cu; C to 1 Al"}, "along_the_path": {"before": {"eV_against_the_top_on_the_structures_mesh": -2.16, "parting_C1–C8_Å": 1.41, "bonded": "C to 1 Al (×3)"}, "top": {"eV_against_the_top_on_the_structures_mesh": 0.0, "parting_C1–C8_Å": 2.24, "bonded": "C to 1 Al and 2 Cu; C to 1 Al (×2); C to 1 Cu"}, "after": {"eV_against_the_top_on_the_structures_mesh": -0.52, "parting_C1–C8_Å": 3.08, "bonded": "C to 2 Al and 2 Cu; C to 1 Al (×2); C to 1 Al and 1 Cu"}}, "at_the_top": {"bonds_to_the_slab_Å": {"C1–Al(s)": [1.91], "C1–Cu(s)": [2.01, 2.28], "C2–Al(s)": [2.09], "C4–Al(s)": [2.07], "C8–Cu(s)": [2.02]}, "own_bonds_Å": {"C1–C2": 1.46, "C2–H3": 1.11, "C2–C4": 1.52, "C4–H5": 1.1, "C4–C6": 1.48, "C6–H7": 1.1, "C6–C8": 1.35, "C8–H9": 1.09}, "bader_charge_e": -2.25, "bader_charges_e": {"C1": -1.0, "C2": -0.49, "H3": 0.01, "C4": -0.52, "H5": 0.0, "C6": -0.04, "H7": 0.03, "C8": -0.28, "H9": 0.04}, "work_function_eV": {"clean": 4.09, "with_it": 4.06}, "d_band_centre_of_the_bonded_atoms_when_clean_eV": -3.59, "largest_move_of_a_slab_atom_Å": 0.51, "wavenumbers_cm-1": "351i 145 171 281 310 338 408 419 538 642 666 722 850 878 921 931 979 1029 1105 1174 1199 1244 1475 2849 2999 3016 3059", "structure_Å": "C1 0.00 0.00 0.93; C2 1.15 0.52 1.67; H3 0.84 1.10 2.56; C4 2.01 -0.67 2.07; H5 2.92 -0.44 2.65; C6 1.09 -1.65 2.70; H7 1.39 -2.16 3.63; C8 -0.10 -1.89 2.12; H9 -0.90 -2.46 2.61; Cu(s) 0.66 -0.03 -1.25; Cu(s) -0.36 -1.81 0.12; Al(s) -1.66 0.59 0.18; Al(s) 1.82 1.85 0.21; Al(s) 2.30 -1.58 0.24"}}, "run_times": ["a search for a fragment's poses with the learned potential PET-MAD (124 atoms): 567 s on 16 vCPUs (Intel Xeon).", "a search for a step's saddles with the learned potential PET-MAD (124 atoms): 925 s on 16 vCPUs (AMD EPYC).", "rev-vdW-DF2 search for a saddle and its ends in our DFT code, with the learned potential PET-MAD choosing the steps, 2 runs (124 atoms): 754 to 1,433 s each on 16 vCPUs (AMD EPYC, Intel Xeon).", "rev-vdW-DF2 relaxation of a slab in our DFT code (115 atoms): 109 s on 16 vCPUs (Intel Xeon).", "rev-vdW-DF2 single point on a slab in our DFT code, with a search for lower electronic states, 3 runs (115 to 124 atoms): 36 to 603 s each on 16 vCPUs (AMD EPYC, Intel Xeon).", "r²SCAN+rVV10 single point on a slab in our DFT code, with a search for lower electronic states, 2 runs (115 to 124 atoms): 228 to 411 s each on 16 vCPUs (AMD EPYC, Intel Xeon).", "optB88-vdW single point on a slab in our DFT code, with a search for lower electronic states, 2 runs (115 to 124 atoms): 94 to 135 s each on 16 vCPUs (AMD EPYC, Intel Xeon).", "RPBE single point on a slab in our DFT code, with a search for lower electronic states, 2 runs (115 to 124 atoms): 76 to 85 s each on 16 vCPUs (AMD EPYC).", "searches for saddles and their ends with a learned potential, and not DFT (124 atoms): 25 s on one shared H100.", "rev-vdW-DF2 force constants of an adsorbate by finite differences in our DFT code, 2 runs (124 atoms): 754 to 1,034 s each on 16 vCPUs (Intel Xeon)."]}